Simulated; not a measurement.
{"material": "amorphous Zr₀.₈P₀.₂O₁.₂₈N₀.₅₅ on GaN", "family": "amorphous insulators on GaN and silicon carbide", "design": {"channel": "GaN", "host": "Zr", "guest": "P", "share": 0.2, "nitrogen": 0.3}, "what": "one cell of amorphous Zr₀.₈P₀.₂O₁.₂₈N₀.₅₅", "formula": "Zr28N19O45P7", "method": "Quenched from the melt with the learned potential PET-MAD, which also gave the vibrations, and relaxed with its cell in r²SCAN (our DFT code). The gap with vibrations is from one snapshot, so its difference from the gap at rest is noisy. A gap is at Γ. It passes over one filled level for every 20 anions, and up to as many empty ones that are spread over fewer than ten atoms. The optical permittivity is from r²SCAN in VASP.", "check_against_measurements": {"summary": "Barriers for holes were compared with 18 photoemission values from three groups, mostly of simple oxides on GaN. A change of insulator within one group's values was 0.63 eV off, against 1.03 eV for predicting no change, but among the metal oxides alone it was hardly better than predicting no change. Barriers for electrons failed the same check (1.6 eV off, no better than no change), and oxynitrides, the interface's own dipole and the other properties are unchecked.", "properties": {"barrier for holes": {"bar": "missed, with an error in a change of 0.63 eV, where 0.5 was allowed and predicting no change gives 1.03", "least_change_taken_as_resolved": "0.65 eV"}}, "failed": {"barrier for electrons": "an error in a change of 1.63 eV, against a bar of 0.50 and 1.60 for predicting no change"}}, "known_limit": "Against 12 measured cases on GaN and SiC, ten of this method's conduction edges were within about 0.8 eV, as often high as low. MgO's was about 3 eV too low, and that of an oxide of Al and Ti 1.5 eV too high. So a change in the barrier for electrons between insulators was no better than predicting none.", "caveats": ["By our own rule, a cell is partly crystallised if its cations' strongest Bragg peak is over half a perfect crystal's. Glassy ones have 0.15 to 0.4 of it, and some lie between.", "The hybrid's gaps of these glasses can miss those of real films by about 2 eV either way. Silica's is 9.9 eV against a measured 8.9 (Afanas'ev and Stesmans, 2000), and MgO's barriers on GaN are 2.3 eV for holes and 0.1 for electrons, against a measured 1.2 and 2.8 (Supardan and colleagues, 2019)."], "quench_ps": 14.1, "partly_crystallised": false, "density_g_cm3": 4.762, "optical_permittivity_zz": 4.863, "gap_ev": {"r2scan": 3.403, "hse06": 4.307, "dielectric_dependent_pbe0": 4.691, "dielectric_dependent_pbe0_with_vibrations": 4.529}, "cations": {"P": {"anions_around": 4.0, "median_bond_angstrom": 1.583}, "Zr": {"anions_around": 6.321, "median_bond_angstrom": 2.155}}, "largest_force_left_ev_angstrom": 0.035, "structure_from_learned_potential": {"lattice_angstrom": [[10.997, 0.0, 0.0], [0.0, 10.997, 0.0], [0.0, 0.0, 10.997]], "sites_fractional": [["O", 0.8985, 0.7978, 0.8989], ["Zr", 0.8685, 0.49, 0.8584], ["N", 0.0082, 0.0349, 0.4023], ["O", 0.9076, 0.336, 0.1989], ["Zr", 0.5695, 0.8084, 0.1776], ["Zr", 0.3404, 0.8038, 0.4065], ["N", 0.3728, 0.1961, 0.0967], ["Zr", 0.0726, 0.2016, 0.4691], ["O", 0.3299, 0.6201, 0.3902], ["O", 0.7417, 0.3923, 0.945], ["Zr", 0.7086, 0.7653, 0.5183], ["O", 0.1974, 0.9399, 0.087], ["O", 0.5243, 0.8725, 0.989], ["O", 0.3901, 0.7338, 0.2038], ["N", 0.005, 0.4771, 0.0242], ["Zr", 0.9994, 0.5128, 0.2322], ["Zr", 0.7885, 0.1917, 0.8463], ["Zr", 0.1131, 0.0127, 0.2508], ["N", 0.1279, 0.4003, 0.3218], ["Zr", 0.2477, 0.0951, 0.9975], ["O", 0.7341, 0.0097, 0.9031], ["O", 0.1249, 0.1245, 0.63], ["Zr", 0.7553, 0.0339, 0.0883], ["P", 0.8386, 0.2699, 0.3043], ["N", 0.7255, 0.9938, 0.4897], ["O", 0.5355, 0.1909, 0.2608], ["O", 0.8789, 0.5224, 0.368], ["O", 0.2652, 0.5451, 0.1061], ["N", 0.7464, 0.8604, 0.6891], ["Zr", 0.2026, 0.98, 0.7216], ["O", 0.7181, 0.3478, 0.3176], ["N", 0.5043, 0.861, 0.5272], ["P", 0.413, 0.8545, 0.8974], ["N", 0.6698, 0.7601, 0.3281], ["N", 0.5787, 0.6113, 0.1286], ["N", 0.0952, 0.7243, 0.9736], ["O", 0.0646, 0.6866, 0.2011], ["O", 0.8464, 0.4602, 0.6825], ["O", 0.1378, 0.1091, 0.8497], ["Zr", 0.2234, 0.7613, 0.1207], ["Zr", 0.9241, 0.7609, 0.0901], ["Zr", 0.2249, 0.4773, 0.4711], ["P", 0.0253, 0.7505, 0.8473], ["N", 0.5909, 0.0362, 0.6763], ["O", 0.3675, 0.3805, 0.3339], ["N", 0.9555, 0.3021, 0.8319], ["Zr", 0.5158, 0.2146, 0.6646], ["O", 0.1783, 0.3239, 0.9473], ["Zr", 0.5578, 0.0209, 0.394], ["Zr", 0.6925, 0.8251, 0.8702], ["N", 0.4938, 0.8318, 0.7725], ["O", 0.8108, 0.1416, 0.2594], ["O", 0.7067, 0.5869, 0.5038], ["O", 0.2259, 0.4702, 0.7748], ["O", 0.8199, 0.0957, 0.6847], ["O", 0.2184, 0.1454, 0.3551], ["O", 0.0016, 0.6211, 0.7929], ["Zr", 0.055, 0.7703, 0.5573], ["P", 0.5109, 0.2277, 0.1228], ["O", 0.1122, 0.6085, 0.5185], ["N", 0.326, 0.9678, 0.8783], ["O", 0.8409, 0.6151, 0.1521], ["P", 0.3636, 0.4342, 0.7449], ["O", 0.631, 0.2519, 0.7897], ["O", 0.2178, 0.8614, 0.5425], ["O", 0.933, 0.9296, 0.1774], ["O", 0.7139, 0.6277, 0.8812], ["P", 0.4883, 0.9276, 0.6571], ["Zr", 0.1285, 0.2776, 0.759], ["O", 0.6286, 0.3351, 0.5548], ["O", 0.527, 0.3695, 0.1144], ["O", 0.3759, 0.0159, 0.652], ["O", 0.3428, 0.7453, 0.95], ["O", 0.6629, 0.9766, 0.2392], ["Zr", 0.5944, 0.5037, 0.9642], ["N", 0.1168, 0.1673, 0.1327], ["Zr", 0.5396, 0.3286, 0.3905], ["N", 0.8991, 0.277, 0.4357], ["Zr", 0.1694, 0.5197, 0.9537], ["O", 0.1996, 0.8521, 0.298], ["O", 0.8663, 0.1613, 0.0154], ["O", 0.3527, 0.2861, 0.7429], ["O", 0.5523, 0.508, 0.3491], ["N", 0.4563, 0.4811, 0.8411], ["Zr", 0.2414, 0.275, 0.2335], ["Zr", 0.8573, 0.9444, 0.3611], ["Zr", 0.7956, 0.4259, 0.5216], ["Zr", 0.0046, 0.2848, 0.027], ["O", 0.4822, 0.1699, 0.4812], ["P", 0.7311, 0.9971, 0.6375], ["O", 0.4437, 0.9212, 0.2985], ["O", 0.7397, 0.837, 0.0644], ["N", 0.0773, 0.8353, 0.7428], ["O", 0.6098, 0.1598, 0.0519], ["O", 0.135, 0.3485, 0.5801], ["Zr", 0.4228, 0.5494, 0.2245], ["O", 0.3764, 0.4622, 0.6066], ["Zr", 0.7116, 0.5868, 0.29], ["N", 0.8939, 0.7974, 0.4698]]}, "structure_after_r2scan": {"lattice_angstrom": [[11.129, 0.157, 0.038], [0.157, 10.789, -0.016], [0.038, -0.016, 10.915]], "sites_fractional": [["O", 0.8957, 0.7485, 0.8823], ["Zr", 0.8684, 0.5125, 0.8624], ["N", 0.0091, 0.0069, 0.4147], ["O", 0.9083, 0.3385, 0.202], ["Zr", 0.5641, 0.8103, 0.1745], ["Zr", 0.3451, 0.8053, 0.4099], ["N", 0.3734, 0.1962, 0.1018], ["Zr", 0.0666, 0.1881, 0.4781], ["O", 0.3339, 0.6185, 0.3936], ["O", 0.7505, 0.3981, 0.943], ["Zr", 0.7024, 0.7639, 0.5179], ["O", 0.219, 0.941, 0.1065], ["O", 0.5236, 0.8757, 0.9885], ["O", 0.3885, 0.7367, 0.2069], ["N", 0.0052, 0.4858, 0.0278], ["Zr", 0.997, 0.5172, 0.2378], ["Zr", 0.7908, 0.2027, 0.8465], ["Zr", 0.1063, 0.0064, 0.2496], ["N", 0.1309, 0.4069, 0.3191], ["Zr", 0.2505, 0.0945, 0.0006], ["O", 0.7417, 0.0129, 0.9009], ["O", 0.1152, 0.117, 0.6386], ["Zr", 0.7587, 0.0357, 0.086], ["P", 0.8389, 0.2713, 0.3065], ["N", 0.7211, 0.9972, 0.4884], ["O", 0.5375, 0.198, 0.2638], ["O", 0.8751, 0.5223, 0.3723], ["O", 0.2645, 0.5522, 0.1024], ["N", 0.7487, 0.8606, 0.6871], ["Zr", 0.2042, 0.9701, 0.7236], ["O", 0.7181, 0.3506, 0.3212], ["N", 0.5063, 0.8666, 0.5273], ["P", 0.4147, 0.8466, 0.8983], ["N", 0.6627, 0.7608, 0.3278], ["N", 0.5782, 0.6124, 0.1261], ["N", 0.0996, 0.7448, 0.9686], ["O", 0.0603, 0.6907, 0.1982], ["O", 0.8474, 0.486, 0.6858], ["O", 0.1411, 0.1097, 0.8549], ["Zr", 0.2222, 0.754, 0.1213], ["Zr", 0.9245, 0.7568, 0.0807], ["Zr", 0.2223, 0.4804, 0.4698], ["P", 0.0351, 0.7408, 0.8359], ["N", 0.5912, 0.0377, 0.6833], ["O", 0.3656, 0.3786, 0.3352], ["N", 0.9569, 0.3101, 0.8298], ["Zr", 0.5164, 0.2177, 0.6713], ["O", 0.1767, 0.3269, 0.9467], ["Zr", 0.5553, 0.0252, 0.3903], ["Zr", 0.6894, 0.8269, 0.8659], ["N", 0.4964, 0.8297, 0.7722], ["O", 0.815, 0.1409, 0.2596], ["O", 0.6967, 0.5829, 0.5002], ["O", 0.2291, 0.4671, 0.765], ["O", 0.8143, 0.1014, 0.6812], ["O", 0.2057, 0.1363, 0.3602], ["O", 0.0434, 0.5987, 0.8016], ["Zr", 0.0577, 0.7995, 0.5189], ["P", 0.509, 0.2296, 0.1243], ["O", 0.1127, 0.6254, 0.4989], ["N", 0.3176, 0.955, 0.881], ["O", 0.8391, 0.6182, 0.1541], ["P", 0.3645, 0.4262, 0.744], ["O", 0.6296, 0.2598, 0.7972], ["O", 0.2355, 0.8694, 0.5523], ["O", 0.9337, 0.9312, 0.1712], ["O", 0.6994, 0.6299, 0.8777], ["P", 0.489, 0.9315, 0.6596], ["Zr", 0.1274, 0.2778, 0.7584], ["O", 0.6358, 0.333, 0.559], ["O", 0.5213, 0.3736, 0.1102], ["O", 0.3783, 0.023, 0.6629], ["O", 0.3561, 0.7327, 0.9528], ["O", 0.6609, 0.9786, 0.2351], ["Zr", 0.5917, 0.5001, 0.9594], ["N", 0.1183, 0.1678, 0.1338], ["Zr", 0.5388, 0.3349, 0.4001], ["N", 0.8996, 0.2732, 0.4382], ["Zr", 0.1681, 0.5199, 0.9467], ["O", 0.1881, 0.8413, 0.3156], ["O", 0.868, 0.1666, 0.0149], ["O", 0.3537, 0.2765, 0.7547], ["O", 0.5475, 0.5108, 0.3465], ["N", 0.4533, 0.48, 0.8382], ["Zr", 0.2404, 0.2702, 0.2411], ["Zr", 0.8488, 0.9411, 0.3586], ["Zr", 0.7973, 0.4275, 0.5287], ["Zr", 0.0039, 0.2891, 0.0264], ["O", 0.482, 0.1734, 0.4862], ["P", 0.7294, 0.0001, 0.6374], ["O", 0.4386, 0.928, 0.2985], ["O", 0.7439, 0.8375, 0.0577], ["N", 0.0683, 0.8285, 0.7256], ["O", 0.6088, 0.1613, 0.0519], ["O", 0.1343, 0.3428, 0.575], ["Zr", 0.4209, 0.5473, 0.2203], ["O", 0.3845, 0.4391, 0.6019], ["Zr", 0.708, 0.5828, 0.2884], ["N", 0.8837, 0.7902, 0.4626]]}, "run_times": ["r²SCAN and HSE06 on the channel's crystal in our DFT code (4 atoms): 11 s on 16 vCPUs (Intel Xeon).", "melt, quench and vibrations of the glass with PET-MAD, 6 runs (99 atoms): 2,165 to 2,662 s each on 4 vCPUs (AMD EPYC).", "r²SCAN relaxation of the glass in our DFT code, 6 runs (99 atoms): 220 to 356 s each on 16 vCPUs (AMD EPYC, Intel Xeon).", "levels of the glass in our DFT code, once with HSE06 and twice with dielectric-dependent PBE0, 6 runs (99 atoms): 298 to 608 s each on 16 vCPUs (Intel Xeon).", "melt and quench of the insulator on the channel with PET-MAD, 10 runs (289 atoms): 1,071 to 1,957 s each on 16 vCPUs (AMD EPYC).", "r²SCAN relaxation of the stack in our DFT code, 10 runs (379 atoms): 450 to 941 s each on 16 vCPUs (Intel Xeon)."]}